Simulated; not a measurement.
{"formula": "KBe2(BO3)F2", "space_group": "R-3c", "property": "refractive index and optical absorption", "method": {"name": "r²SCAN by independent particles, moved to HSE06's gap, without excitons, local fields, phonons or spin–orbit coupling", "program": "dft", "known_error": "In our tests on 54 crystals with direct gaps over 1.2 eV, it missed the refractive index measured below the gap by 3% on average, while Abbe numbers were about a quarter too high, and absorption near the edge was often only half the measured."}, "notes": ["The onsets share the error of HSE06's gap. In our tests on 19 crystals other than halides to which it gave over 6 eV, HSE06 missed the measured gap, mostly an edge of absorption, by 0.65 eV on average, and was usually too narrow.", "The remaining notes are on the crystal's structure and ground state.", "The gap in r²SCAN is typically 20 to 30% too narrow, by our tests."], "structure": {"cell": {"a": 4.425, "c": 37.071}, "sites": [["K", "6b", 0, 0, 0], ["Be", "12c", 0, 0, 0.0988], ["B", "6a", 0, 0, 0.25], ["O", "18e", 0.3094, 0, 0.25], ["F", "12c", 0, 0, 0.1398]], "relaxed_in": "r²SCAN", "starting_structure": "a measured one from the Crystallography Open Database"}, "values": {"refractive_index_at_long_wavelengths": 1.46, "electronic_permittivity": 2.13, "refractive_index_at_589_nm": 1.47, "refractive_index_at_589_nm_by_polarisation": {"across c": 1.48, "along c": 1.44}, "birefringence_at_long_wavelengths": 0.045, "birefringence_at_589_nm": 0.046, "abbe_number": 100, "onset_of_direct_absorption_at_1_per_μm_eV": 8.75, "onset_above_band_gap_eV": 0.62, "onset_of_direct_absorption_at_10_per_μm_eV": 9.91, "direct_absorption_at_589_nm_per_μm": 0, "efficiency_of_an_ideal_solar_cell_0.5_μm_thick_by_direct_absorption_percent": 0.0}, "measured": ["Measured on KBe2BO3F2 (R32): refractive index 1.41 (at 400 nm, along c).", "Measured on KBe2BO3F2 (R32): refractive index 1.492 (at 400 nm, in the basal plane).", "Measured on KBe2BO3F2 (R32): refractive index 1.4 (single crystal, at 656.3 nm, along c).", "Measured on KBe2BO3F2 (R32): refractive index 1.487 (at 400 nm, in the basal plane).", "Measured on KBe2BO3F2 (R32): refractive index 1.4044 (at 400 nm, along c).", "Measured on KBe2BO3F2 (R32): size of the birefringence 0.08 (single crystal, at 200 nm).", "Measured on KBe2BO3F2 (R32): size of the birefringence 0.088 (at 400 nm, optically negative)."], "ground_state": {"method": "r²SCAN", "program": "dft", "energy_above_hull_meV_per_atom": 0, "magnetic_order": "none"}, "notes_on_the_results": {"notes": ["Every transition is moved up by 1.19 eV, which makes the least direct gap 8.13 eV, as in HSE06. That is also its band gap.", "The transition across r²SCAN's least direct gap, at Γ, is weak: its Kane energy 2|p|²/m is 0.19 eV, as a mean over polarisations (0.28 across c and 0.00 along c). That is summed over the 2 transitions within about 0.03 eV of the lowest. The first transition at that point whose mean Kane energy is 1 eV or more lies 0.61 eV higher.", "Direct absorption that is under 1 per μm, but can still matter in a thick piece, begins at the least direct gap of 8.13 eV.", "Some polarisation reaches 1 per μm at 8.73 eV, and at 9.48 eV all of them do, a spread of 0.74 eV. By axis, it is first reached at 8.73 eV across c and 9.48 eV along c.", "Up to 15 eV, the mean ε₂, smoothed, has peaks of 3.0 at 10.1 eV, 1.6 at 11.4 eV, 1.9 at 13.2 eV and 1.7 at 14.1 eV."]}, "run_times": {"this_property": ["HSE06 single point with band energies (18 atoms, 49 k-points, bands at 3 k-points): 16 s on 16 vCPUs (AMD EPYC).", "r²SCAN single point with independent-particle optics, 2 runs (18 atoms, 100 k-points): 8 s (1 k-point for the optics, 37 empty bands) and 2.0 min (55 empty bands) on 4 vCPUs (AMD EPYC).", "Together these used 13 vCPU-minutes."]}}